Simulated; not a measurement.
{"formula": "C5H7N3O2", "space_group": "P-1", "property": "Bader charges", "method": {"name": "r²SCAN+rVV10, with Bader's analysis of the density", "program": "our DFT code", "known_error": "In our tests on over 100 crystals, our DFT code's and VASP's mean charges of an element differed by 0.01 e in the median, and by about 0.3 e at most, in perchlorates, where our DFT code's match a calculation with all the electrons."}, "notes": ["Sites are numbered by element in the order of the structure's list, and are given only where an element's atoms differ by 0.05 e or more.", "A Bader charge is not an oxidation state: in a salt it's usually smaller, and in an alloy it also counts how the atoms share the space.", "Our own script averages the atoms' charges, and gives any maximum of the density on a bond between two like atoms of a non-metal or metalloid to those atoms.", "The remaining notes are on the crystal's structure and ground state.", "In a crystal of molecules, the gap in r²SCAN+rVV10 was typically 35 to 45% narrower than by G₀W₀ in our tests."], "values": {"mean_charges_e": {"C": 0.66, "H": 0.1, "O": -1.19, "N": -0.53}, "charges_of_unlike_sites_e": {"C1": 1.67, "C2": 0.49, "C3": 0.45, "C4": 0.39, "C5": 0.3, "H1": 0.06, "H2": 0.06, "H3": 0.1, "H4": 0.18, "H5": 0.1, "H6": 0.09, "H7": 0.09, "O1": -1.24, "O2": -1.15, "N1": -0.1, "N2": -0.62, "N3": -0.88}, "mean_basin_volumes_Å3": {"C": 8.3, "H": 5.7, "O": 15.0, "N": 12.1}}, "structure": {"cell": {"a": 5.631, "b": 6.808, "c": 8.543, "alpha": 69.13, "beta": 86.45, "gamma": 74.84}, "sites": [["C", "2i", -0.0056, 0.2557, 0.1838], ["C", "2i", 0.0375, 0.2542, 0.351], ["C", "2i", 0.2589, 0.2399, 0.4214], ["C", "2i", 0.2896, 0.7272, 0.0122], ["C", "2i", 0.3646, 0.219, 0.7098], ["H", "2i", 0.1919, 0.8812, 0.0251], ["H", "2i", 0.2317, 0.5947, 0.1078], ["H", "2i", 0.2494, 0.2364, 0.8135], ["H", "2i", 0.442, 0.2368, 0.3745], ["H", "2i", 0.4868, 0.7041, 0.0187], ["H", "2i", 0.4582, 0.3489, 0.6637], ["H", "2i", 0.5005, 0.0621, 0.7501], ["O", "2i", 0.1569, 0.2431, 0.0842], ["O", "2i", 0.2398, 0.7294, 0.8474], ["N", "2i", 0.0376, 0.7557, 0.3955], ["N", "2i", 0.1382, 0.7433, 0.5327], ["N", "2i", 0.2039, 0.2339, 0.5774]], "relaxed_in": "r²SCAN+rVV10", "starting_structure": "a measured one from the Crystallography Open Database"}, "ground_state": {"method": "r²SCAN+rVV10", "program": "our DFT code", "energy_above_hull_meV_per_atom": 281, "magnetic_order": "none"}, "notes_on_the_results": {"notes": ["The remaining notes are on the crystal's structure and ground state.", "Its volume ends 9% smaller than in the measured structure from which it began. The calculation leaves out thermal and zero-point expansion."]}, "run_times": {"this_property": ["Our DFT code, r²SCAN+rVV10 single point with Bader charges (34 atoms, 140 k-points): 20 s on 16 vCPUs (AMD EPYC)."]}}